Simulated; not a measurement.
{"formula": "SrCa2SnTe4", "space_group": "P2/m", "property": "refractive index and optical absorption", "method": {"name": "r²SCAN+rVV10 by independent particles, moved to HSE06's gap, without excitons, local fields, phonons or spin–orbit coupling", "program": "dft", "known_error": "In our tests on 54 crystals with direct gaps over 1.2 eV, it missed the refractive index measured below the gap by 3% on average, while Abbe numbers were about a quarter too high, and absorption near the edge was often only half the measured."}, "notes": ["If p, d or f levels of Te form a band edge, spin–orbit coupling mixes them, which can shrink the spread between polarisations.", "The onsets share the error of HSE06's gap. In our tests on 150 semiconductors to which it gave 1 to 4 eV, HSE06 missed the measured gap by 0.3 eV on average, and was up to about 1 eV too narrow in ionic ones.", "Coordinates of k are in the reciprocal axes of the conventional cell.", "The remaining notes are on the crystal's structure and ground state.", "The gap in r²SCAN+rVV10 is typically 20 to 30% too narrow, by our tests."], "caution": "Some of these results are doubtful; see the notes after them.", "values": {"refractive_index_at_long_wavelengths": 2.84, "electronic_permittivity": 8.07, "refractive_index_at_589_nm": 3.28, "refractive_index_at_589_nm_by_polarisation": {"at 10° from a": 3.2, "at 29° from c": 3.3, "along b": 3.34}, "birefringence_at_long_wavelengths": 0.055, "birefringence_at_589_nm": 0.145, "abbe_number": null, "onset_of_direct_absorption_at_1_per_μm_eV": 2.41, "onset_above_band_gap_eV": 0.15, "onset_of_direct_absorption_at_10_per_μm_eV": 2.75, "direct_absorption_at_589_nm_per_μm": 0, "efficiency_of_an_ideal_solar_cell_0.5_μm_thick_by_direct_absorption_percent": 13.8}, "structure": {"cell": {"a": 7.885, "b": 4.548, "c": 7.912, "beta": 109.41}, "sites": [["Sr", "1a", 0, 0, 0], ["Ca", "1f", 0, 0.5, 0.5], ["Ca", "1g", 0.5, 0, 0.5], ["Sn", "1e", 0.5, 0.5, 0], ["Te", "2m", 0.2536, 0, 0.7444], ["Te", "2n", 0.2584, 0.5, 0.2593]], "relaxed_in": "r²SCAN+rVV10", "starting_structure": "a calculated one from the Alexandria database"}, "ground_state": {"method": "r²SCAN+rVV10", "program": "dft", "energy_above_hull_meV_per_atom": 35, "magnetic_order": "none"}, "notes_on_the_results": {"notes": ["Every transition is moved up by 0.24 eV, which makes the least direct gap 2.28 eV, as in HSE06. The band gap in HSE06 is 2.26 eV, and without phonons nothing is absorbed between the two.", "The transition across r²SCAN+rVV10's least direct gap, at the zone-boundary point k = (0, 0, 0.5), is allowed: its Kane energy 2|p|²/m is 1.35 eV, as a mean over polarisations.", "Some polarisation reaches 1 per μm at 2.33 eV, and at 2.58 eV all of them do, a spread of 0.25 eV. The first polarisation lies at 31° from c and the last at 32° from a, 69° apart.", "Up to 9 eV, the mean ε₂, smoothed, has a peak of 18 at 3.8 eV.", "The mean index rises by 0.5766 from 656 to 486 nm, for an Abbe number of 4.0, which doesn't count, since the crystal absorbs at or near those wavelengths.", "Sunlight (AM1.5G) offers 9.7 mA/cm² above the band gap of 2.26 eV, of which a film 500 nm thick on a mirror, with no reflection at its front, absorbs 7.7. With only the radiative loss of a perfect absorber with that gap, a film's efficiency would be 13.8%.", "Spin–orbit coupling, which is left out, narrows the least direct gap by 0.12 eV, and may move the onsets by as much."]}, "run_times": {"this_property": ["HSE06 single point with band energies (8 atoms, 45 k-points, bands at 7 k-points): 22 s on 16 vCPUs (AMD EPYC).", "r²SCAN+rVV10 single point with independent-particle optics, 2 runs (8 atoms, 54 k-points): 35 s (1 k-point for the optics, 32 empty bands) and 18 min (62 empty bands) on 4 vCPUs (AMD EPYC).", "Together these used 81 vCPU-minutes."]}}